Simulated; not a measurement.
{"formula": "C15H19AuClN3O", "space_group": "P2_1", "property": "Bader charges", "method": {"name": "r²SCAN+rVV10, with Bader's analysis of the density", "program": "our DFT code", "known_error": "In our tests on over 100 crystals, our DFT code's and VASP's mean charges of an element differed by 0.01 e in the median, and by about 0.3 e at most, in perchlorates, where our DFT code's match a calculation with all the electrons."}, "notes": ["Sites are numbered by element in the order of the structure's list, and are given only where an element's atoms differ by 0.05 e or more.", "A Bader charge is not an oxidation state: in a salt it's usually smaller, and in an alloy it also counts how the atoms share the space.", "Our own script averages the atoms' charges, and gives any maximum of the density on a bond between two like atoms of a non-metal or metalloid to those atoms.", "The values leave out spin–orbit coupling.", "The remaining notes are on the crystal's structure and ground state.", "In a crystal of molecules, the gap in r²SCAN+rVV10 was typically 35 to 45% narrower than by G₀W₀ in our tests."], "values": {"mean_charges_e": {"N": -0.99, "H": 0.05, "Au": 0.24, "C": 0.23, "O": -1.19, "Cl": -0.58}, "charges_of_unlike_sites_e": {"N1": -0.73, "N2": -0.9, "N3": -1.33, "H1": 0.02, "H2": 0.08, "H3": 0.0, "H4": 0.05, "H5": 0.13, "H6": 0.03, "H7": 0.1, "H8": 0.17, "H9": 0.01, "H10": 0.04, "H11": 0.01, "H12": 0.0, "H13": 0.04, "H14": 0.03, "H15": 0.03, "H16": 0.06, "H17": 0.08, "H18": 0.1, "H19": 0.05, "C1": 1.05, "C2": 0.32, "C3": -0.03, "C4": 0.06, "C5": 1.07, "C6": -0.02, "C7": 0.98, "C8": -0.04, "C9": -0.04, "C10": -0.04, "C11": -0.06, "C12": 0.33, "C13": -0.04, "C14": -0.04, "C15": -0.04}, "mean_basin_volumes_Å3": {"N": 12.4, "H": 6.6, "Au": 33.5, "C": 9.6, "O": 18.9, "Cl": 31.4}}, "structure": {"cell": {"a": 9.442, "b": 8.702, "c": 9.603, "beta": 93.91}, "sites": [["N", "2a", 0.0458, 0, 0.2066], ["N", "2a", 0.058, 0.1512, 0.1719], ["N", "2a", 0.2675, 0.0631, 0.1758], ["H", "2a", 0.0113, 0.6536, 0.2785], ["H", "2a", 0.0641, 0.8194, 0.9301], ["H", "2a", 0.0424, 0.0786, 0.8885], ["H", "2a", 0.0997, 0.0678, 0.5065], ["H", "2a", 0.159, 0.6787, 0.8432], ["H", "2a", 0.1484, 0.2171, 0.8095], ["H", "2a", 0.1628, 0.4301, 0.5838], ["H", "2a", 0.2085, 0.8323, 0.2289], ["H", "2a", 0.2597, 0.9599, 0.5206], ["H", "2a", 0.225, 0.5892, 0.3842], ["H", "2a", 0.2574, 0.1519, 0.5812], ["H", "2a", 0.2828, 0.9209, 0.9104], ["H", "2a", 0.3323, 0.4072, 0.7925], ["H", "2a", 0.3609, 0.8629, 0.7567], ["H", "2a", 0.3693, 0.057, 0.8097], ["H", "2a", 0.3837, 0.2186, 0.394], ["H", "2a", 0.4345, 0.9367, 0.1063], ["H", "2a", 0.4446, 0.1362, 0.0823], ["H", "2a", 0.4521, 0.7344, 0.3957], ["Au", "2a", 0.2625, 0.4014, 0.1163], ["C", "2a", 0.0662, 0.8523, 0.7053], ["C", "2a", 0.064, 0.7506, 0.835], ["C", "2a", 0.0802, 0.117, 0.789], ["C", "2a", 0.1638, 0.9911, 0.7168], ["C", "2a", 0.1758, 0.9493, 0.2085], ["C", "2a", 0.1964, 0.0455, 0.5717], ["C", "2a", 0.1916, 0.1945, 0.1538], ["C", "2a", 0.2626, 0.4918, 0.5887], ["C", "2a", 0.3016, 0.9551, 0.804], ["C", "2a", 0.2972, 0.5831, 0.4768], ["C", "2a", 0.3576, 0.4793, 0.7052], ["C", "2a", 0.4188, 0.0472, 0.1566], ["C", "2a", 0.4245, 0.6638, 0.4831], ["C", "2a", 0.482, 0.1537, 0.3988], ["C", "2a", 0.4859, 0.5596, 0.712], ["O", "2a", 0.01, 0.3226, 0.3975], ["Cl", "2a", 0.3452, 0.645, 0.0828]], "relaxed_in": "r²SCAN+rVV10", "starting_structure": "a measured one from the Crystallography Open Database"}, "ground_state": {"method": "r²SCAN+rVV10", "program": "our DFT code", "energy_above_hull_meV_per_atom": 201, "magnetic_order": "none"}, "run_times": {"this_property": ["Our DFT code, r²SCAN+rVV10 single point with Bader charges (80 atoms, 54 k-points): 52 s on 16 vCPUs (Intel Xeon)."]}}